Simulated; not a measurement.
{"formula": "Rb2SnBr5Cl", "space_group": "I4mm", "property": "band gap", "method": {"name": "HSE06, without phonons or spin–orbit coupling, but for the values that name the coupling", "program": "dft", "known_error": "In our tests on 31 oxides and halides of Zn, Cd, Ga, In, Ge, Sn or Sb, HSE06's gap was nearly always narrower than the measured one, by 0.55 eV on average."}, "notes": ["The change that spin–orbit coupling makes to the gap is from HSE06 made self-consistent with it."], "structure": {"cell": {"a": 7.458, "c": 10.429}, "sites": [["Rb", "4b", 0, 0.5, 0], ["Sn", "2a", 0, 0, 0.2489], ["Br", "2a", 0, 0, 0.4992], ["Br", "8c", 0.2476, 0.2476, 0.2498], ["Cl", "2a", 0, 0, 0.0133]], "relaxed_in": "r²SCAN+rVV10", "starting_structure": "a calculated one from the Alexandria database"}, "values": {"band_gap_eV": 2.35, "gap_type": "direct", "valence_top_at": "Γ", "conduction_bottom_at": "Γ", "least_direct_gap_eV": 2.35, "band_gap_with_spin_orbit_eV": 2.27, "least_direct_gap_with_spin_orbit_eV": 2.27}, "ground_state": {"method": "r²SCAN+rVV10", "program": "dft", "energy_above_hull_meV_per_atom": 3, "band_gap_eV": 1.66, "band_gap_with_spin_orbit_eV": 1.59, "magnetic_order": "none"}, "run_times": {"this_property": ["HSE06 single point with band energies (9 atoms, 3×3×3 k-mesh, bands at 4 k-points): 14 s on 16 vCPUs (AMD EPYC).", "HSE06 single point (9 atoms, 16 k-points): 8 s on 16 vCPUs (AMD EPYC).", "HSE06+SOC single point (9 atoms, 16 k-points): 42 s on 16 vCPUs (AMD EPYC).", "Together these used 17 vCPU-minutes."]}}